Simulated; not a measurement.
{"formula": "Hf2ON2", "space_group": "P1", "property": "refractive index and optical absorption", "method": {"name": "r²SCAN by independent particles, moved to HSE06's gap, without excitons, local fields, phonons or spin–orbit coupling", "program": "dft", "known_error": "In our tests on 54 crystals with direct gaps over 1.2 eV, it missed the refractive index measured below the gap by 3% on average, while Abbe numbers were about a quarter too high, and absorption near the edge was often only half the measured."}, "notes": ["The onsets share the error of HSE06's gap. In our tests on 150 semiconductors to which it gave 1 to 4 eV, HSE06 missed the measured gap by 0.3 eV on average, and was up to about 1 eV too narrow in ionic ones.", "The remaining notes are on the crystal's structure and ground state.", "The gap in r²SCAN is typically 20 to 30% too narrow, by our tests."], "caution": "The crystal's structure or ground state is in some doubt; see the notes after the results.", "structure": {"cell": {"a": 8.692, "b": 8.699, "c": 8.705, "alpha": 109.37, "beta": 109.43, "gamma": 109.49}, "sites": [["Hf", "1a", 0, 0, 0], ["Hf", "1a", 0.004, 0.5056, 0.4976], ["Hf", "1a", 0.0392, 0.2836, 0.8261], ["Hf", "1a", 0.2161, 0.2498, 0.5337], ["Hf", "1a", 0.2348, 0.5273, 0.2793], ["Hf", "1a", 0.2521, 0.0325, 0.7731], ["Hf", "1a", 0.2779, 0.8137, 0.0359], ["Hf", "1a", 0.4586, 0.7832, 0.7499], ["Hf", "1a", 0.4927, 0.5639, 0.0685], ["Hf", "1a", 0.5048, 0.0689, 0.5698], ["Hf", "1a", 0.5454, 0.28, 0.3184], ["Hf", "1a", 0.7282, 0.754, 0.5351], ["Hf", "1a", 0.7534, 0.0337, 0.285], ["Hf", "1a", 0.7649, 0.534, 0.7853], ["Hf", "1a", 0.7865, 0.3151, 0.0321], ["Hf", "1a", 0.9709, 0.7928, 0.2543], ["O", "1a", 0.2861, 0.0893, 0.0632], ["O", "1a", 0.4735, 0.4806, 0.2675], ["O", "1a", 0.4802, 0.3078, 0.5491], ["O", "1a", 0.4974, 0.8058, 0.5146], ["O", "1a", 0.5319, 0.7943, 0.0097], ["O", "1a", 0.7027, 0.5218, 0.0054], ["O", "1a", 0.7134, 0.773, 0.8], ["O", "1a", 0.9768, 0.2681, 0.5551], ["N", "1a", 0.0138, 0.2634, 0.0581], ["N", "1a", 0.021, 0.7625, 0.0194], ["N", "1a", 0.0232, 0.5809, 0.2951], ["N", "1a", 0.2077, 0.7619, 0.7576], ["N", "1a", 0.2212, 0.9895, 0.5104], ["N", "1a", 0.2483, 0.5727, 0.0514], ["N", "1a", 0.2658, 0.5002, 0.5227], ["N", "1a", 0.2999, 0.308, 0.8179], ["N", "1a", 0.51, 0.0209, 0.3167], ["N", "1a", 0.5254, 0.0635, 0.8273], ["N", "1a", 0.7385, 0.259, 0.2385], ["N", "1a", 0.7564, 0.7999, 0.3241], ["N", "1a", 0.788, 0.2998, 0.7691], ["N", "1a", 0.7916, 0.5457, 0.5559], ["N", "1a", 0.9778, 0.9974, 0.7408], ["N", "1a", 0.9888, 0.0499, 0.2514]], "relaxed_in": "r²SCAN", "starting_structure": "a calculated one from the Materials Project"}, "values": {"refractive_index_at_long_wavelengths": 2.48, "electronic_permittivity": 6.16, "refractive_index_at_589_nm": 2.58, "refractive_index_at_589_nm_by_polarisation": {"at 38° from a": 2.56, "at 21° from c": 2.58, "at 34° from b": 2.6}, "birefringence_at_long_wavelengths": 0.032, "birefringence_at_589_nm": 0.039, "abbe_number": 20, "onset_of_direct_absorption_at_1_per_μm_eV": 3.63, "onset_above_band_gap_eV": 0.51, "onset_of_direct_absorption_at_10_per_μm_eV": 4.21, "direct_absorption_at_589_nm_per_μm": 0, "efficiency_of_an_ideal_solar_cell_0.5_μm_thick_by_direct_absorption_percent": 1.1}, "ground_state": {"method": "r²SCAN", "program": "dft", "energy_above_hull_meV_per_atom": 7, "magnetic_order": "none"}, "notes_on_the_results": {"notes": ["Every transition is moved up by 0.75 eV, which makes the least direct gap 3.22 eV, as in HSE06. The band gap in HSE06 is 3.11 eV, and without phonons nothing is absorbed between the two.", "The transition across r²SCAN's least direct gap, at Γ, is weak: its Kane energy 2|p|²/m is 0.07 eV, as a mean over polarisations. The first transition at that point whose mean Kane energy is 1 eV or more lies 1.53 eV higher.", "Direct absorption that is under 1 per μm, but can still matter in a thick piece, begins at the least direct gap of 3.22 eV.", "Some polarisation reaches 1 per μm at 3.52 eV, and at 3.77 eV all of them do, a spread of 0.24 eV. The first polarisation lies at 24° from c and the last at 35° from a, 81° apart.", "Up to 10 eV, the mean ε₂, smoothed by 0.1 eV, has peaks of 7.4 at 5.4 eV and 7.1 at 7.2 eV.", "Sunlight (AM1.5G) offers 1.3 mA/cm² above the band gap of 3.11 eV, of which a film 500 nm thick on a mirror, with no reflection at its front, absorbs 0.4 by direct transitions. With only the radiative loss of a perfect absorber with that gap, a film's efficiency would be 1.1%.", "The remaining notes are on the crystal's structure and ground state.", "The crystal lies 7 meV per atom above another structure of this formula, one from the Materials Project in space group P1 too but with its atoms arranged differently."]}, "run_times": {"this_property": ["HSE06 single point with band energies (40 atoms, 3×3×3 k-mesh, bands at 10 k-points): 4.8 min on 32 vCPUs (Intel Xeon).", "r²SCAN single point with independent-particle optics (40 atoms, 48 k-points, 464 bands, k·p interpolation between the k-points): 5.1 min on 16 vCPUs (Intel Xeon).", "r²SCAN single point with independent-particle optics (40 atoms, 48 k-points, 1 k-point for the optics, 135 empty bands): 2.5 min on 16 vCPUs (Intel Xeon).", "Together these used 4.6 vCPU-hours."]}}